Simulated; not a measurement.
{"material": "amorphous Ta₀.₆Hf₀.₄O₂.₃ on monolayer MoS₂", "family": "amorphous insulators on monolayer channels", "design": {"channel": "MoS2", "host": "Ta", "guest": "Hf", "share": 0.4, "nitrogen": 0}, "what": "one periodic stack of amorphous Ta₀.₆Hf₀.₄O₂.₃ and monolayer MoS₂, with two interfaces", "formula": "Hf13Mo12Ta20H8O80S24", "method": "A stack is periodic, with one perfect trigonal prismatic sheet of 12 formula units between the two faces of a film of the insulator. The film was melted and quenched alone by the learned potential PET-MAD, with every mass set to 25 u, and four hydrogens on each face, which extra anions balance (two H₂O in an oxide). Restraints kept it within 21 Å, the anions apart, and each hydrogen on an anion near its face. That potential, with D3's dispersion, laid the sheet on the film and set the stack's height. Then r²SCAN+rVV10 relaxed its atoms for up to about eight steps at Γ, and r²SCAN at one other k-point lined up the sheet and the film's middle by the potentials at their atoms. The insulator's edges are medians over 6 cells of the glass alone, which PET-MAD quenched and r²SCAN relaxed. They are from PBE0 with 1/ε∞ of exact exchange, in one snapshot of PET-MAD's zero-point and 300 K vibrations. The sheet is cut from the 2H crystal, as r²SCAN+rVV10 relaxes that. Its edges are the free sheet's in HSE06, each moved as spin–orbit coupling moves r²SCAN's. The code is our DFT code, but for the crystal, the spin–orbit shifts and the glass's ε∞, which are VASP's.", "check_against_measurements": {"summary": "This method failed its check, against 20 barriers for holes by photoemission on MoS₂ and WS₂ of one or more layers. A change of insulator was 1.31 eV off (root mean square), where 0.5 was allowed and predicting no change gives 1.28. The values were 1.0 eV off, and the worst, one each of TiO₂ and ZnO, 2.5 eV. Three changes of channel on silica were 0.95 eV off, against 0.57. Six conduction edges by internal photoemission were from 0.4 eV too low to 1.4 eV too high. These figures are from before hydrogen was tethered to the anions in the melt. The channel's gap, which the barrier for electrons subtracts, is unchecked, as are the density, the permittivity and the bonds.", "properties": {}}, "caveats": ["The barriers rest on the dipoles of the film's faces, which the potential and the assumed amount of hydrogen set, and the standard errors leave that out. The potential feels no long-range field, and nothing keeps a film unpolarised. So a stack's barriers are for the film's middle, between faces whose own can differ by 2 eV. An insulator that is grown on a sheet may meet it quite differently, and its screening of the sheet's gap isn't included.", "A stack has a gap if r²SCAN gives it over 0.3 eV at its one k-point. The others are averaged in, and the mean is unsound if they are the majority.", "By our own rule, a cell is partly crystallised if its cations' strongest Bragg peak is over half a perfect crystal's. Glassy ones have 0.15 to 0.4 of it, and some lie between.", "The hybrid's gaps of these glasses can miss those of real films by about 2 eV either way. Silica's is 9.9 eV against a measured 8.9 (Afanas'ev and Stesmans, 2000).", "The quick quench leaves defects in some films, such as molecules of water, or silicon with under four anions."], "this_stack": {"electron_barrier_ev": 1.587, "hole_barrier_ev": 1.959, "r2scan_gap_at_one_k_point_ev": 2.103}, "mean_of_all_stacks": {"electron_barrier_ev": 1.571, "hole_barrier_ev": 1.972, "percent_with_a_gap": 100.0}, "partly_crystallised": false, "strongest_bragg_peak_of_the_cations": 0.33, "closest_pair_across_without_hydrogen": {"atoms": "S–Ta", "angstrom": 2.77}, "hydrogens_on_no_anion": 0, "oxygens_with_two_or_more_hydrogens": 2, "quench_ps": 13.8, "structure_from_learned_potential": {"lattice_angstrom": [[11.0, 0.0, 0.0], [-5.5, 9.526, 0.0], [0.0, 0.0, 24.322]], "sites_fractional": [["Mo", 0.1839, 0.6744, 0.0641], ["S", 0.8517, 0.3423, 0.0018], ["S", 0.8522, 0.3425, 0.1297], ["Mo", 0.3512, 0.0078, 0.0642], ["S", 0.018, 0.6739, 0.0004], ["S", 0.02, 0.6772, 0.1285], ["Mo", 0.1849, 0.174, 0.065], ["S", 0.8517, 0.8416, 0.0002], ["S", 0.8532, 0.8407, 0.1278], ["Mo", 0.351, 0.507, 0.0647], ["S", 0.019, 0.1749, 0.0013], ["S", 0.0184, 0.1742, 0.1289], ["Mo", 0.5172, 0.84, 0.0645], ["S", 0.1841, 0.5068, 0.0008], ["S", 0.1854, 0.5094, 0.1287], ["Mo", 0.5182, 0.3411, 0.0651], ["S", 0.1855, 0.009, 0.0003], ["S", 0.1846, 0.0072, 0.1284], ["Mo", 0.6854, 0.675, 0.0644], ["S", 0.3505, 0.3401, 0.0014], ["S", 0.3514, 0.3411, 0.129], ["Mo", 0.8528, 0.0077, 0.0648], ["S", 0.5176, 0.6736, 0.0004], ["S", 0.5183, 0.6738, 0.1282], ["Mo", 0.6857, 0.1762, 0.0656], ["S", 0.3515, 0.8411, 0.0002], ["S", 0.35, 0.8407, 0.1274], ["Mo", 0.8538, 0.5092, 0.0656], ["S", 0.5199, 0.1755, 0.001], ["S", 0.5178, 0.1744, 0.1289], ["Mo", 0.0191, 0.8411, 0.0638], ["S", 0.6875, 0.5086, 0.0021], ["S", 0.6855, 0.5092, 0.1288], ["Mo", 0.0182, 0.3414, 0.0654], ["S", 0.6853, 0.0093, 0.0016], ["S", 0.6856, 0.0072, 0.1285], ["O", 0.8795, 0.2168, 0.8825], ["O", 0.501, 0.8029, 0.555], ["O", 0.4836, 0.0478, 0.5359], ["O", 0.5246, 0.2453, 0.4685], ["Ta", 0.6572, 0.9353, 0.2594], ["Hf", 0.7016, 0.9244, 0.406], ["Ta", 0.6608, 0.2037, 0.3237], ["O", 0.9926, 0.2425, 0.4446], ["O", 0.7977, 0.0752, 0.5801], ["O", 0.8189, 0.6696, 0.3156], ["O", 0.2978, 0.3733, 0.2682], ["O", 0.2626, 0.1514, 0.7105], ["Hf", 0.8709, 0.2251, 0.5162], ["O", 0.2919, 0.4816, 0.7366], ["O", 0.476, 0.7818, 0.4304], ["O", 0.6035, 0.6215, 0.5831], ["Ta", 0.872, 0.4096, 0.6805], ["Ta", 0.1954, 0.2769, 0.3314], ["Hf", 0.9515, 0.3603, 0.3916], ["O", 0.2649, 0.7188, 0.4974], ["O", 0.1121, 0.4548, 0.8218], ["O", 0.3187, 0.4884, 0.5005], ["O", 0.5234, 0.3722, 0.8979], ["O", 0.6206, 0.8724, 0.3315], ["O", 0.2408, 0.7438, 0.8244], ["O", 0.7219, 0.1137, 0.789], ["O", 0.6558, 0.5827, 0.8222], ["O", 0.3418, 0.9443, 0.4539], ["O", 0.8943, 0.5696, 0.6494], ["Ta", 0.2841, 0.6064, 0.799], ["O", 0.2041, 0.1024, 0.45], ["O", 0.0355, 0.1031, 0.3179], ["Hf", 0.4682, 0.2845, 0.6939], ["O", 0.0804, 0.3586, 0.3343], ["O", 0.4984, 0.3563, 0.7694], ["Hf", 0.5856, 0.1669, 0.6016], ["O", 0.5763, 0.3573, 0.569], ["Hf", 0.9237, 0.8931, 0.3112], ["O", 0.7689, 0.1467, 0.3704], ["O", 0.6776, 0.0207, 0.475], ["Hf", 0.1804, 0.2639, 0.4751], ["O", 0.2015, 0.6491, 0.6122], ["O", 0.1347, 0.953, 0.8], ["O", 0.7574, 0.5372, 0.428], ["O", 0.8786, 0.4046, 0.755], ["O", 0.6889, 0.1262, 0.259], ["O", 0.0336, 0.3989, 0.6645], ["Ta", 0.2442, 0.5471, 0.6731], ["O", 0.0983, 0.896, 0.2914], ["O", 0.9951, 0.5661, 0.2577], ["Ta", 0.1854, 0.7514, 0.4253], ["O", 0.9405, 0.6743, 0.7738], ["O", 0.0006, 0.166, 0.7734], ["O", 0.0387, 0.7797, 0.438], ["O", 0.3934, 0.55, 0.8456], ["O", 0.8143, 0.6058, 0.5308], ["Hf", 0.8501, 0.7459, 0.4652], ["O", 0.6669, 0.7416, 0.4497], ["O", 0.0865, 0.1021, 0.6331], ["O", 0.2942, 0.1586, 0.3299], ["Ta", 0.7783, 0.6834, 0.7667], ["Ta", 0.2915, 0.9935, 0.3123], ["Ta", 0.9331, 0.0082, 0.5817], ["O", 0.2472, 0.8261, 0.3554], ["O", 0.2761, 0.2599, 0.8374], ["O", 0.179, 0.8784, 0.6899], ["Ta", 0.3392, 0.1004, 0.4967], ["Hf", 0.1587, 0.1329, 0.7796], ["Ta", 0.4505, 0.4469, 0.568], ["O", 0.8057, 0.898, 0.2486], ["O", 0.5433, 0.4817, 0.4894], ["O", 0.2871, 0.475, 0.6006], ["Hf", 0.8023, 0.6765, 0.6131], ["O", 0.5472, 0.529, 0.3675], ["Ta", 0.2133, 0.5645, 0.5484], ["Ta", 0.4572, 0.421, 0.8353], ["O", 0.6816, 0.9243, 0.7032], ["O", 0.4879, 0.7845, 0.7863], ["Ta", 0.6913, 0.4028, 0.4978], ["O", 0.547, 0.9905, 0.637], ["O", 0.3181, 0.2565, 0.5326], ["O", 0.8671, 0.895, 0.3911], ["O", 0.2808, 0.3678, 0.4029], ["O", 0.7189, 0.6362, 0.6949], ["O", 0.2038, 0.6522, 0.7273], ["O", 0.2264, 0.9926, 0.5583], ["O", 0.7106, 0.9462, 0.8694], ["Ta", 0.5909, 0.8499, 0.6322], ["O", 0.3673, 0.9999, 0.2426], ["O", 0.7702, 0.8527, 0.6204], ["Ta", 0.6709, 0.9265, 0.7786], ["O", 0.9055, 0.9036, 0.5166], ["Hf", 0.1452, 0.795, 0.7665], ["O", 0.8083, 0.3943, 0.3525], ["O", 0.6675, 0.2873, 0.6734], ["Ta", 0.701, 0.5045, 0.35], ["O", 0.0984, 0.5591, 0.4131], ["Hf", 0.9265, 0.2787, 0.8042], ["Ta", 0.4797, 0.8942, 0.4943], ["Hf", 0.4746, 0.5701, 0.4358], ["O", 0.4868, 0.0711, 0.3478], ["O", 0.816, 0.3434, 0.4617], ["O", 0.5988, 0.3399, 0.3043], ["O", 0.0335, 0.1797, 0.5368], ["O", 0.3997, 0.127, 0.6353], ["O", 0.4439, 0.4034, 0.6454], ["O", 0.8087, 0.8612, 0.7833], ["Ta", 0.1893, 0.0035, 0.6363], ["O", 0.9912, 0.8526, 0.6113], ["O", 0.442, 0.6954, 0.664], ["O", 0.7588, 0.3011, 0.558], ["O", 0.496, 0.8297, 0.2261], ["O", 0.0373, 0.4254, 0.5347], ["H", 0.0843, 0.5862, 0.2428], ["H", 0.4048, 0.9399, 0.2307], ["H", 0.0079, 0.6562, 0.2684], ["H", 0.3739, 0.3605, 0.2558], ["H", 0.949, 0.2605, 0.9109], ["H", 0.7739, 0.046, 0.8814], ["H", 0.6165, 0.4288, 0.9128], ["H", 0.7339, 0.8862, 0.8902]]}, "structure_after_r2scan": {"lattice_angstrom": [[11.0, 0.0, 0.0], [-5.5, 9.526, 0.0], [0.0, 0.0, 24.322]], "sites_fractional": [["Mo", 0.1937, 0.6466, 0.0722], ["S", 0.8609, 0.3136, 0.0097], ["S", 0.8615, 0.3147, 0.1382], ["Mo", 0.361, 0.9809, 0.0723], ["S", 0.0269, 0.6454, 0.0081], ["S", 0.029, 0.6485, 0.137], ["Mo", 0.1937, 0.1468, 0.0735], ["S", 0.8601, 0.8141, 0.0086], ["S", 0.8635, 0.8119, 0.1365], ["Mo", 0.3608, 0.4801, 0.074], ["S", 0.0269, 0.1466, 0.0094], ["S", 0.0281, 0.1469, 0.1383], ["Mo", 0.5264, 0.8128, 0.0737], ["S", 0.1944, 0.4786, 0.009], ["S", 0.1939, 0.4812, 0.1377], ["Mo", 0.5273, 0.3135, 0.0735], ["S", 0.1948, 0.9819, 0.0082], ["S", 0.1934, 0.9789, 0.1365], ["Mo", 0.6943, 0.6472, 0.0733], ["S", 0.3598, 0.3133, 0.0099], ["S", 0.3608, 0.3128, 0.1381], ["Mo", 0.862, 0.9801, 0.074], ["S", 0.5267, 0.6465, 0.0094], ["S", 0.528, 0.6471, 0.138], ["Mo", 0.6941, 0.1484, 0.0738], ["S", 0.3617, 0.8136, 0.0083], ["S", 0.3579, 0.813, 0.1359], ["Mo", 0.8619, 0.4808, 0.0737], ["S", 0.5289, 0.1486, 0.0088], ["S", 0.5263, 0.1467, 0.1375], ["Mo", 0.0281, 0.8132, 0.0718], ["S", 0.6953, 0.4805, 0.0102], ["S", 0.6946, 0.4808, 0.1379], ["Mo", 0.0275, 0.3132, 0.0738], ["S", 0.6947, 0.9808, 0.0102], ["S", 0.6941, 0.981, 0.1378], ["O", 0.8853, 0.2272, 0.8742], ["O", 0.5007, 0.8192, 0.5499], ["O", 0.4965, 0.0778, 0.5298], ["O", 0.5098, 0.2601, 0.4582], ["Ta", 0.6701, 0.9508, 0.2511], ["Hf", 0.7092, 0.9447, 0.4049], ["Ta", 0.65, 0.2094, 0.322], ["O", 0.9797, 0.2507, 0.4453], ["O", 0.7845, 0.0602, 0.579], ["O", 0.8036, 0.6784, 0.3112], ["O", 0.2784, 0.3835, 0.2656], ["O", 0.2534, 0.1494, 0.7036], ["Hf", 0.8624, 0.227, 0.5205], ["O", 0.2973, 0.499, 0.7312], ["O", 0.4879, 0.8201, 0.423], ["O", 0.6047, 0.6312, 0.5782], ["Ta", 0.869, 0.4014, 0.6596], ["Ta", 0.1816, 0.2833, 0.3292], ["Hf", 0.9397, 0.3666, 0.3921], ["O", 0.2713, 0.7327, 0.4911], ["O", 0.1101, 0.4638, 0.8145], ["O", 0.3123, 0.5014, 0.4943], ["O", 0.5305, 0.4054, 0.9059], ["O", 0.6801, 0.8991, 0.325], ["O", 0.2383, 0.7509, 0.8225], ["O", 0.7303, 0.114, 0.7854], ["O", 0.6398, 0.545, 0.8082], ["O", 0.3348, 0.9563, 0.452], ["O", 0.8973, 0.5724, 0.6411], ["Ta", 0.2829, 0.617, 0.7949], ["O", 0.1917, 0.1126, 0.4494], ["O", 0.0202, 0.1114, 0.3164], ["Hf", 0.4602, 0.2947, 0.6925], ["O", 0.0631, 0.3638, 0.3348], ["O", 0.4289, 0.3203, 0.773], ["Hf", 0.5789, 0.1782, 0.6019], ["O", 0.5862, 0.3691, 0.5602], ["Hf", 0.9044, 0.9017, 0.3095], ["O", 0.7574, 0.1557, 0.3713], ["O", 0.6852, 0.0383, 0.4757], ["Hf", 0.1706, 0.2752, 0.4744], ["O", 0.2094, 0.672, 0.6067], ["O", 0.1565, 0.9742, 0.7978], ["O", 0.7494, 0.5524, 0.4222], ["O", 0.877, 0.3788, 0.7353], ["O", 0.6892, 0.1356, 0.2586], ["O", 0.0525, 0.4215, 0.6535], ["Ta", 0.2483, 0.5669, 0.6688], ["O", 0.0821, 0.9026, 0.2938], ["O", 0.002, 0.5736, 0.2776], ["Ta", 0.18, 0.76, 0.423], ["O", 0.9413, 0.6779, 0.7714], ["O", 0.0254, 0.1768, 0.7709], ["O", 0.0362, 0.7914, 0.4351], ["O", 0.3963, 0.5635, 0.8426], ["O", 0.8099, 0.616, 0.5245], ["Hf", 0.8466, 0.7603, 0.4593], ["O", 0.6588, 0.7503, 0.4442], ["O", 0.0832, 0.1079, 0.6293], ["O", 0.281, 0.1671, 0.3256], ["Ta", 0.7711, 0.6703, 0.7604], ["Ta", 0.2766, 0.9982, 0.3111], ["Ta", 0.9299, 0.0068, 0.5799], ["O", 0.242, 0.8325, 0.3529], ["O", 0.2658, 0.2697, 0.8534], ["O", 0.1739, 0.8823, 0.687], ["Ta", 0.3336, 0.1136, 0.493], ["Hf", 0.195, 0.162, 0.7815], ["Ta", 0.4454, 0.4609, 0.5648], ["O", 0.8168, 0.9114, 0.2375], ["O", 0.5336, 0.4961, 0.4845], ["O", 0.2938, 0.4959, 0.5942], ["Hf", 0.8032, 0.6797, 0.6071], ["O", 0.5329, 0.528, 0.3638], ["Ta", 0.2125, 0.5801, 0.5439], ["Ta", 0.4445, 0.4239, 0.8415], ["O", 0.6829, 0.9334, 0.6992], ["O", 0.4853, 0.7927, 0.7817], ["Ta", 0.6751, 0.42, 0.4881], ["O", 0.5445, 0.0018, 0.634], ["O", 0.3172, 0.2725, 0.5296], ["O", 0.8738, 0.9091, 0.3941], ["O", 0.2661, 0.3714, 0.4004], ["O", 0.7153, 0.6262, 0.6884], ["O", 0.2112, 0.671, 0.7239], ["O", 0.2313, 0.0068, 0.5555], ["O", 0.7129, 0.9499, 0.8664], ["Ta", 0.5987, 0.8672, 0.627], ["O", 0.3493, 0.9887, 0.2425], ["O", 0.7724, 0.853, 0.6206], ["Ta", 0.6707, 0.9261, 0.7749], ["O", 0.903, 0.9105, 0.5131], ["Hf", 0.145, 0.8054, 0.7646], ["O", 0.7863, 0.395, 0.3576], ["O", 0.6493, 0.3056, 0.672], ["Ta", 0.6885, 0.5106, 0.3437], ["O", 0.0849, 0.5655, 0.414], ["Hf", 0.9338, 0.2806, 0.7941], ["Ta", 0.4821, 0.9154, 0.4906], ["Hf", 0.4677, 0.582, 0.4309], ["O", 0.4746, 0.0818, 0.3458], ["O", 0.7963, 0.3458, 0.4719], ["O", 0.5987, 0.3492, 0.2959], ["O", 0.0247, 0.1856, 0.5368], ["O", 0.3958, 0.1426, 0.6322], ["O", 0.4408, 0.411, 0.6401], ["O", 0.7919, 0.8428, 0.7806], ["Ta", 0.1881, 0.0124, 0.6352], ["O", 0.9924, 0.8573, 0.6064], ["O", 0.4485, 0.7112, 0.6572], ["O", 0.7871, 0.3031, 0.5826], ["O", 0.4937, 0.8301, 0.2355], ["O", 0.0379, 0.4364, 0.531], ["H", 0.0911, 0.5841, 0.2669], ["H", 0.3884, 0.926, 0.2374], ["H", 0.0143, 0.6663, 0.2739], ["H", 0.3452, 0.3634, 0.2481], ["H", 0.9507, 0.2761, 0.9035], ["H", 0.7759, 0.0508, 0.8773], ["H", 0.6304, 0.446, 0.9111], ["H", 0.7402, 0.8934, 0.8875]]}, "definitions": "The barrier for holes is the channel's valence edge less the insulator's, and that for electrons is the insulator's conduction edge less the channel's. By our own rule, the glass's valence edge passes over one filled level for every 20 anions, which in oxides usually puts it 0.2 to 0.7 eV under the highest, and with nitrogen can put it further. Its conduction edge passes over up to as many empty levels that are spread over fewer than ten atoms.", "run_times": ["r²SCAN and HSE06 on the channel in our DFT code, 2 runs (3 to 12 atoms): 8 to 30 s each on 16 vCPUs (AMD EPYC, Intel Xeon).", "melt, quench and vibrations of the glass with PET-MAD, 6 runs (99 atoms): 2,014 to 2,420 s each on 4 vCPUs (AMD EPYC).", "r²SCAN relaxation of the glass in our DFT code, 6 runs (99 atoms): 110 to 450 s each on 16 vCPUs (AMD EPYC, Intel Xeon).", "levels of the glass in our DFT code, once with HSE06 and twice with dielectric-dependent PBE0, 6 runs (99 atoms): 310 to 580 s each on 16 vCPUs (AMD EPYC, Intel Xeon).", "melt and quench of the film with PET-MAD, 16 runs (121 atoms): 1,759 to 2,041 s each on 4 vCPUs (AMD EPYC).", "relaxation of the sheet on the film with PET-MAD and D3, 16 runs (157 atoms): 407 to 778 s each on 4 vCPUs (AMD EPYC, Intel Xeon).", "r²SCAN+rVV10 relaxation of the stack in our DFT code, 16 runs (157 atoms): 81 to 252 s each on 16 vCPUs (AMD EPYC, Intel Xeon)."]}